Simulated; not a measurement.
{"formula": "SrPt2Bi4", "space_group": "P4_2/mnm", "property": "relaxed structure and formation energy", "method": {"name": "r²SCAN+rVV10", "program": "dft"}, "notes": ["A learned potential took the relaxation's first steps, and DFT finished it. No distortion of lower symmetry was looked for, except any that an order of spins or orbitals brings, so the crystal may be unstable against one.", "The values with spin–orbit coupling rest on a further run, with no atom moved. All the others leave it out. In our tests on four compounds of Pb, formation energies lay 0.12 eV per atom below measured enthalpies on average without the coupling, and 0.03 below with it.", "The hull is built from a list of measured and predicted phases of these elements, in the same method. Most of those were relaxed by a learned potential and then loosely by DFT, which in a few left the potential's cell as it was.", "In our tests the cohesive energies of 22 transition metals missed by 0.4 eV per atom on average, and a compound carries its elements' errors in proportion.", "Without spin–orbit coupling, which lowers free atoms of Tl, Pb, Bi and Po, the cohesive energy is too high.", "The states at the Fermi level are averaged over about 0.1 eV.", "The formation energy is relative to fcc Sr (ferromagnetic in r²SCAN+rVV10, unlike the real metal; the moments lower that metal by about 8 meV per Sr atom), fcc Pt and rhombohedral Bi.", "Our list of phases has no other structure of this formula, so none was compared."], "values": {"formation_energy_eV_per_atom": -0.404, "energy_above_hull_meV_per_atom": 106, "cohesive_energy_eV_per_atom": 3.89, "band_gap_eV": 0.0, "states_at_fermi_level_per_eV_per_atom": 0.47, "unenhanced_sommerfeld_coefficient_mJ_per_K2_per_mol_of_atoms": 1.11, "density_g_per_cm3": 11.63, "volume_Å3_per_atom": 26.8, "magnetic_order": "none", "formation_energy_with_spin_orbit_eV_per_atom": -0.328, "band_gap_with_spin_orbit_eV": 0.0, "states_at_fermi_level_with_spin_orbit_per_eV_per_atom": 0.47, "dimensions_of_bonding": 3, "is_polar": false, "nearest_neighbours_Å": {"Pt–Bi": 2.83, "Sr–Pt": 3.47}, "neighbours": {"Sr": "6 Pt (2 at 3.47 and 4 at 3.75 Å) and 8 Bi at 3.63 Å", "Pt": "6 Bi (2 at 2.83 and 4 at 2.91 Å) and 3 Sr (1 at 3.47 and 2 at 3.75 Å)", "Bi": "3 Pt (1 at 2.83 and 2 at 2.91 Å), 1 Bi at 3.09 Å and 2 Sr at 3.63 Å [4 more Bi at 3.48 Å]"}, "lowest_mixture_of_other_formulas": [{"formula": "PtBi2", "space_group": "Pbca", "share_of_atoms": 0.6, "formation_energy_eV_per_atom": -0.274, "structure_is_from": "the Materials Project"}, {"formula": "SrPtBi", "space_group": "Pnma", "share_of_atoms": 0.257, "formation_energy_eV_per_atom": -0.868, "structure_is_from": "Alexandria"}, {"formula": "Sr2Bi3", "space_group": "Pnna", "share_of_atoms": 0.143, "formation_energy_eV_per_atom": -0.855, "structure_is_from": "the Materials Project"}], "energy_above_that_mixture_meV_per_atom": 106}, "structure": {"cell": {"a": 9.181, "c": 4.451}, "sites": [["Sr", "2a", 0, 0, 0], ["Pt", "4f", 0.2672, 0.2672, 0], ["Bi", "8i", 0.195, 0.5671, 0]], "relaxed_in": "r²SCAN+rVV10", "before_relaxation": {"source": "a calculated one from the Alexandria database", "space_group": "P4_2/mnm", "cell": {"a": 9.277, "c": 4.533}, "sites": [["Sr", "2a", 0, 0, 0], ["Pt", "4f", 0.2635, 0.2635, 0], ["Bi", "8i", 0.1925, 0.5659, 0]]}}, "notes_on_the_results": {"notes": ["No moments survive from a start with parallel spins."], "on_the_method": {"known_error": "On compounds with a large volume per atom in our tests, it missed measured formation enthalpies by 0.06 eV per atom and volumes by 1.7% on average. Its competing phases and elements may have used any of our builds. Put on one zero, their energies agreed within 0.13 meV per atom in nine of ten, but about one magnetic run in fifty ended in another state."}}, "run_times": {"relaxation_and_ground_state": ["The learned potential PET-MAD, first guess at the structure, which DFT may not use (14 atoms): 13 s on 4 vCPUs (AMD EPYC).", "r²SCAN+rVV10 single point, 3 runs (14 atoms): from 20 s (80 k-points, light settings) to 27 s (80 k-points, spin-polarised, light settings) on 4 vCPUs (Intel Xeon), summing to 69 s.", "r²SCAN+rVV10 single point (14 atoms, 224 k-points): 22 s on 16 vCPUs (Intel Xeon).", "r²SCAN+rVV10 relaxation (14 atoms, 108 k-points, 5 steps): 10 s on 16 vCPUs (AMD EPYC).", "r²SCAN+rVV10 single point with band energies (14 atoms, 108 k-points, bands at 90 k-points): 19 s on 16 vCPUs (Intel Xeon).", "r²SCAN+rVV10 single point with density of states (14 atoms, 64 k-points, 512-point k-mesh for the density of states): 18 s on 16 vCPUs (Intel Xeon).", "r²SCAN+rVV10+SOC single point with density of states (14 atoms, 64 k-points, 512-point k-mesh for the density of states): 47 s on 16 vCPUs (Intel Xeon).", "Together these used 36 vCPU-minutes."]}}